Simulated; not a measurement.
{"formula": "BaSr2MoN4", "space_group": "Pmn2_1", "property": "Pockels effect", "method": {"name": "r²SCAN perturbation theory for χ⁽²⁾, the Raman tensors, the Born charges and the vibrations at Γ, in a clamped cell at 0 K and at low optical frequency", "program": "The DFT code, with our own scripts for combining those by Veithen, Gonze and Ghosez's formula", "known_error": "In our tests on ten bulk crystals with gaps over 1.5 eV in r²SCAN, a main entry was typically 16% from the measured one and 0.6 to 1.3 times it, but three or four times off against films of AlN and GaN, and other entries were rougher."}, "notes": ["r is in Voigt's notation, with x, y and z along a, b and c. Symmetry gives the entries that aren't listed, and all change sign in the inverted crystal.", "Each largest value is over all polarisations of the light and directions of the field. The field's sense, which isn't given, is the one that makes r positive, and its parts' signs follow that.", "A field E changes the refractive index n by −n³rE/2.", "The remaining notes are on the crystal's structure and ground state.", "The gap in r²SCAN is typically 20 to 30% too narrow, by our tests."], "values": {"largest_r_pm_per_V": 6.58, "largest_n3r_pm_per_V": 74.5, "largest_n3r_over_the_permittivity_along_the_field_pm_per_V": 5.48, "of_the_largest_r": {"light_polarised": "along c", "field": "along c", "electrons_part_pm_per_V": 2.2, "ions_part_pm_per_V": 4.38, "clamped_permittivity_along_the_field": 13.6, "vibrations_that_give_most": [{"frequency_cm-1": 182, "part_pm_per_V": 1.63, "kinetic_energy": "65% on Sr, 13% on Mo, 12% on N and 10% on Ba"}, {"frequency_cm-1": 151, "part_pm_per_V": 1.43, "kinetic_energy": "62% on Sr, 21% on Mo and 11% on N"}, {"frequency_cm-1": 110, "part_pm_per_V": 0.96, "kinetic_energy": "58% on Ba, 20% on Sr and 15% on Mo"}]}, "r_pm_per_V": {"r33": 6.58, "r23": -2.63, "r13": -2.06, "r51": -1.98, "r42": -1.86}, "electrons_parts_pm_per_V": {"r33": 2.2, "r23": -1.51, "r13": -1.3, "r51": -1.32, "r42": -1.47}, "ions_parts_pm_per_V": {"r33": 4.38, "r23": -1.12, "r13": -0.76, "r51": -0.66, "r42": -0.39}, "refractive_indices_for_light_polarised": {"along a": 2.259, "along b": 2.213, "along c": 2.245}}, "structure": {"cell": {"a": 8.164, "b": 6.76, "c": 5.87}, "sites": [["Ba", "2a", 0, 0.1466, 0], ["Sr", "4b", 0.2439, 0.3244, 0.4931], ["Mo", "2a", 0, 0.8122, 0.4666], ["N", "2a", 0, 0.0862, 0.5237], ["N", "2a", 0, 0.7944, 0.1519], ["N", "4b", 0.1937, 0.6887, 0.5668]], "relaxed_in": "r²SCAN", "starting_structure": "a calculated one from the Alexandria database"}, "ground_state": {"method": "r²SCAN", "program": "dft", "energy_above_hull_meV_per_atom": 80, "magnetic_order": "none"}, "notes_on_the_results": {"notes": ["The electrons' response keeps r²SCAN's own gap, which is about 2.6 eV on its k-mesh, though a mesh can miss the band edges. The cell is clamped, as above its acoustic resonances, so the part that a piezoelectric strain adds is left out.", "The product n³r is largest for about the same light and field as r.", "The ratio of n³r to the clamped permittivity along the field is largest for about the same light and field as r."]}, "run_times": {"this_property": ["r²SCAN DFPT Raman tensors and χ⁽²⁾ with their ground state (16 atoms, 48 k-points, further k-points of its own for the field's response): 7.0 min on 16 vCPUs (Intel Xeon).", "r²SCAN DFPT Γ-point phonons, permittivity and Born charges with their ground state (16 atoms, 48 k-points, further k-points of its own for the field's response): 59 s on 16 vCPUs (Intel Xeon).", "Together these used 2.1 vCPU-hours."]}}